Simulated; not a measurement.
{"formula": "CaMgZnGa", "space_group": "F-43m", "property": "relaxed structure and formation energy", "method": {"name": "r²SCAN", "program": "dft", "known_error": "On alloys and other crystals with few anions or none in our tests, it missed measured formation enthalpies by 0.05 eV per atom and volumes by 1.5% on average. Its competing phases and elements may have used any of our builds. Put on one zero, their energies agreed within 0.13 meV per atom in nine of ten, but about one magnetic run in fifty ended in another state."}, "notes": ["A learned potential took the relaxation's first steps, and DFT finished it. No distortion of lower symmetry was looked for, except any that an order of spins or orbitals brings, so the crystal may be unstable against one.", "The hull is built from a list of measured and predicted phases of these elements, in the same method. Most of those were relaxed by a learned potential and then loosely by DFT, which in a few left the potential's cell as it was.", "The states at the Fermi level are averaged over about 0.1 eV.", "Our list of phases has no other structure of this formula, so none was compared."], "values": {"formation_energy_eV_per_atom": -0.288, "energy_above_hull_meV_per_atom": 80, "cohesive_energy_eV_per_atom": 2.31, "band_gap_eV": 0.0, "states_at_fermi_level_per_eV_per_atom": 0.25, "unenhanced_sommerfeld_coefficient_mJ_per_K2_per_mol_of_atoms": 0.59, "density_g_per_cm3": 4.03, "volume_Å3_per_atom": 20.55, "magnetic_order": "none", "dimensions_of_bonding": 3, "is_polar": false, "nearest_neighbours_Å": {"Ca–Ga": 2.99, "Ca–Zn": 2.99, "Mg–Zn": 2.99}, "neighbours": {"Ca": "4 Ga at 2.99 Å, 4 Zn at 2.99 Å and 6 Mg at 3.45 Å", "Mg": "4 Zn at 2.99 Å, 4 Ga at 2.99 Å and 6 Ca at 3.45 Å", "Zn": "4 Ca at 2.99 Å and 4 Mg at 2.99 Å", "Ga": "4 Ca at 2.99 Å and 4 Mg at 2.99 Å"}, "shortest_distances_of_other_pairs_Å": {"Zn–Ga": 3.45}, "lowest_mixture_of_other_formulas": [{"formula": "CaZnGa", "space_group": "Imm2", "share_of_atoms": 0.75, "formation_energy_eV_per_atom": -0.49, "structure_is_from": "our own calculations"}, {"formula": "Mg", "share_of_atoms": 0.25}], "energy_above_that_mixture_meV_per_atom": 80}, "structure": {"cell": {"a": 6.902}, "sites": [["Ca", "4a", 0, 0, 0], ["Mg", "4b", 0.5, 0.5, 0.5], ["Zn", "4c", 0.25, 0.25, 0.25], ["Ga", "4d", 0.75, 0.75, 0.75]], "relaxed_in": "r²SCAN", "before_relaxation": {"source": "a calculated one from the Alexandria database", "space_group": "F-43m", "cell": {"a": 6.957}, "sites": [["Ca", "4a", 0, 0, 0], ["Mg", "4b", 0.5, 0.5, 0.5], ["Zn", "4c", 0.25, 0.25, 0.25], ["Ga", "4d", 0.75, 0.75, 0.75]]}}, "notes_on_the_results": {"notes": ["The formation energy is relative to fcc Ca, hcp Mg, hcp Zn and α-Ga.", "No lower state came from starting with parallel or opposed spins."]}, "run_times": {"relaxation_and_ground_state": ["The learned potential PET-MAD, first guess at the structure, which DFT may not use (4 atoms): 10 s on 4 vCPUs (AMD EPYC).", "r²SCAN single point, 8 runs: from 3 s (4 atoms, 7×7×7 k-mesh, light settings) to 10 s (8 atoms, 256 k-points, spin-polarised, light settings) on 4 vCPUs (AMD EPYC), summing to 50 s.", "r²SCAN relaxation, 2 runs (4 atoms, 4 steps): 7 s (8×8×8 k-mesh) and 15 s (14×14×14 k-mesh) on 4 vCPUs (AMD EPYC).", "r²SCAN single point with band energies (4 atoms, 8×8×8 k-mesh, bands at 108 k-points): 10 s on 4 vCPUs (AMD EPYC).", "Together these used 6.1 vCPU-minutes."]}}